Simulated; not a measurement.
{"formula": "Pt3Sn", "space_group": "Pm-3m", "property": "surface energy and work function", "of": {"face": "(1 1 0)", "termination": "half a plane of Pt, with PtSn at 1.42 Å beneath it as cut"}, "method": {"name": "r²SCAN on a slab", "program": "dft", "known_error": "In our r²SCAN tests, work functions were 0.2 eV too low on average and up to 0.7 (37 faces of 16 crystals), and five elements' mean surface energies within 21% of measurement; compounds' are untested."}, "notes": ["The surface stress is rough: in our test on one face of a metal, it went from 0.8 to 1.9 N/m with the mesh and the thickness.", "The cut leaves half of one plane on each side, and a face that ends in a whole plane can have very different values.", "The cut breaks 26.2 Pt–Pt (2.85 Å) and 26.2 Pt–Sn (2.85 Å) bonds per nm², for the two new faces together.", "The slab is bare and stoichiometric. A learned potential (PET-OMat) chose its cut and starting positions, from which r²SCAN relaxed it. A reconstruction may have been missed, and no other thickness was tried.", "The values leave out spin–orbit coupling."], "values": {"surface_energy_J_per_m2": 1.65, "work_function_eV": 4.57, "tensile_surface_stress_averaged_over_directions_N_per_m": 1.6, "outer_atoms_move_out_from_slab_middle_A": {"Pt": -0.29}}, "structure": {"cell": {"a": 4.025}, "sites": [["Pt", "3c", 0, 0.5, 0.5], ["Sn", "1a", 0, 0, 0]], "relaxed_in": "r²SCAN", "starting_structure": "a measured one from the Crystallography Open Database", "slab": {"atoms": 40, "thickness_A": 14.2, "surface_cell": {"a": 5.69, "b": 8.05, "gamma": 90.0}}}, "ground_state": {"method": "r²SCAN", "program": "dft", "energy_above_hull_meV_per_atom": 0, "magnetic_order": "none"}, "notes_on_the_results": {"notes": ["Another cut of this face gives 1.67 J/m², as the mean of its two sides.", "Another cut of this face gives 1.61 J/m².", "The remaining notes are on the crystal's structure and ground state.", "Spin–orbit coupling takes the ground state's density of states at the Fermi level from 0.30 to 0.37 per eV per atom."]}, "run_times": {"this_property": ["The learned potential PET-OMat, first guess at the structure, which DFT may not use (4 atoms): 11 s on 4 vCPUs (Intel Xeon).", "The learned potential PET-OMat, screening and relaxations of candidate slabs, 3 runs (at most 112 atoms): from 35 s (1 face) to 78 s (8 faces) on 16 vCPUs (AMD EPYC), summing to 2.5 min.", "r²SCAN relaxation in a fixed cell, 6 runs (cell with vacuum): from 45 s (28 atoms, 49 k-points, 4 steps) to 6.7 min (40 atoms, 35 k-points, 4 steps) on 16 vCPUs, summing to 18 min.", "r²SCAN single point, 5 runs (cell with vacuum): from 18 s (28 atoms, 100 k-points) to 84 s (40 atoms, 70 k-points) on 16 vCPUs (AMD EPYC), summing to 4.9 min.", "r²SCAN single point, 6 runs: from 33 s (4 atoms, 3,332 k-points) to 2.8 min (8 atoms, 1,610 k-points) on 4 vCPUs (Intel Xeon), summing to 8.6 min.", "Together these used 7.4 vCPU-hours.", "These runs were for 6 cuts of its faces together."]}}